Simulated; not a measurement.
{"formula": "ZrNb4Mo", "space_group": "C2/m", "property": "plasma frequency and Fermi velocity", "method": {"name": "r²SCAN", "program": "The DFT code and BoltzTraP2 26.3.1", "known_error": "In our tests on 28 metals, its plasma frequencies missed the measured ones by 13% in the median and were mostly too high, most of all in the magnets Fe and FeSn, at 1.7 and 2.6 times the measured."}, "notes": ["BoltzTraP2 interpolated the bands from 10913 irreducible k-points. The sums over the Fermi surface are at 300 K, without spin–orbit coupling. The plasma frequency is Drude's, unscreened. All electrons are taken to have one mean free path λ, which isn't calculated. Correlations that make electrons heavier are left out."], "structure": {"cell": {"a": 9.946, "b": 4.727, "c": 5.601, "beta": 123.61}, "sites": [["Zr", "2a", 0, 0, 0], ["Nb", "4i", 0.3182, 0, 0.6554], ["Nb", "4i", 0.3455, 0, 0.183], ["Mo", "2c", 0, 0, 0.5]], "relaxed_in": "r²SCAN", "starting_structure": "a calculated one from the Alexandria database"}, "values": {"plasma_frequency_eV": 4.92, "rms_fermi_velocity_1e5_m_per_s": 3.76, "resistivity_times_mean_free_path_1e-16_ohm_m2": 8.54, "lowest_plasma_frequency_eV": 4.69, "highest_plasma_frequency_eV": 5.31, "resistivity_times_mean_free_path_along_best_axis_1e-16_ohm_m2": 7.42, "resistivity_times_mean_free_path_along_worst_axis_1e-16_ohm_m2": 9.34}, "ground_state": {"method": "r²SCAN", "program": "dft", "energy_above_hull_meV_per_atom": 58, "magnetic_order": "none"}, "notes_on_the_results": {"notes": ["The plasma frequency is 5.31 eV along [10−1], 4.74 along b and 4.69 at 20° from the normal to the ab plane, with a root mean square of 4.92. On their own k-mesh, these sums have 1.20 states per eV and atom at the Fermi level.", "The resistivity times λ is 7.42 × 10⁻¹⁶ Ω m² at 5° from [10−1], 9.12 along b and 9.34 at 25° from the normal to the ab plane, with a harmonic mean of 8.54."]}, "run_times": {"this_property": ["r²SCAN single point with band energies (6 atoms, 420 k-points, bands at 198 k-points): 20 s on 4 vCPUs (AMD EPYC).", "r²SCAN single point with band energies, 14 runs (6 atoms, 420 k-points): from 8 s (bands at 320 k-points) to 19 s (bands at 1,819 k-points) on 16 vCPUs (AMD EPYC), summing to 3.3 min.", "BoltzTraP2, band interpolation and Boltzmann transport, 3 runs (6 atoms, 7 bands): from 5 s (198 irreducible k-points) to 10 s (1,411 irreducible k-points) on 4 vCPUs (AMD EPYC), summing to 25 s.", "BoltzTraP2, band interpolation and Boltzmann transport, 2 runs (6 atoms, 7 bands): 45 s (3,979 irreducible k-points) and 7.8 min (10,913 irreducible k-points) on 32 vCPUs (AMD EPYC).", "Together these used 5.5 vCPU-hours."]}}